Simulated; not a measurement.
{"formula": "Sc2RuAu", "space_group": "Fm-3m", "property": "Mössbauer parameters", "of": {"nucleus": "99Ru"}, "method": {"name": "r²SCAN", "program": "dft", "known_error": "In our tests its isomer shifts missed 11 measured ones by 0.06 mm/s on average, of a range of 1.9."}, "notes": ["The parameters are for atoms at rest. Velocities are for the γ ray of 89.4 keV.", "The isomer shift is against Ru metal, from the density at the nucleus by a straight line that is fitted to the measured shifts of 11 sites. Four of those are complex ions, which we calculated in salts of our own choice.", "The values leave out spin–orbit coupling."], "structure": {"cell": {"a": 6.565}, "sites": [["Sc", "8c", 0.25, 0.25, 0.25], ["Ru", "4a", 0, 0, 0], ["Au", "4b", 0.5, 0.5, 0.5]], "relaxed_in": "r²SCAN", "starting_structure": "a calculated one from the Materials Project"}, "values": {"sites": {"Ru": {"isomer_shift_mm_per_s": -0.03, "quadrupole_coupling_mm_per_s": 0}}}, "ground_state": {"method": "r²SCAN", "program": "dft", "energy_above_hull_meV_per_atom": 86, "magnetic_order": "none"}, "notes_on_the_results": {"notes": ["By Löwdin's projections, Ru's d orbitals hold 7.66 electrons. These counts move charge from anions to cations, so they compare only between sites with like neighbours, and to about 0.03 electron.", "The remaining notes are on the crystal's structure and ground state.", "The crystal lies 86 meV per atom above another structure of this formula, one from Alexandria in space group P4/mmm."]}, "run_times": {"this_property": ["r²SCAN single point with electric field gradients, 2 runs (4 atoms): 13 s (18×18×18 k-mesh) and 20 s (24×24×24 k-mesh) on 4 vCPUs (AMD EPYC).", "r²SCAN single point (4 atoms, 14×14×14 k-mesh): 9 s on 4 vCPUs (AMD EPYC).", "Together these used 2.8 vCPU-minutes."]}}